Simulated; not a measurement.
{"formula": "RbKCd2Cl6", "space_group": "Cmcm", "property": "relaxed structure and formation energy", "method": {"name": "r²SCAN+rVV10", "program": "dft"}, "notes": ["A learned potential took the relaxation's first steps, and DFT finished it. No distortion of lower symmetry was looked for, except any that an order of spins or orbitals brings, so the crystal may be unstable against one.", "The hull is built from a list of measured and predicted phases of these elements, in the same method. Most of those were relaxed by a learned potential and then loosely by DFT, which in a few left the potential's cell as it was.", "A label such as Cl1 counts that element's sites, in the structure's order.", "The formation energy is relative to bcc Rb, bcc K, hcp Cd and Cl₂ molecules.", "Our list of phases has no other structure of this formula, so none was compared.", "The gap of a halide in r²SCAN+rVV10 is typically 25 to 35% too narrow, by our tests."], "caution": "Some of these results are doubtful; see the notes after them.", "values": {"formation_energy_eV_per_atom": -1.732, "energy_above_hull_meV_per_atom": 92, "cohesive_energy_eV_per_atom": 2.96, "band_gap_eV": 4.08, "gap_is_direct": false, "least_direct_gap_eV": 4.13, "density_g_per_cm3": 3.09, "volume_Å3_per_atom": 30.17, "magnetic_order": "none", "dimensions_of_bonding": 3, "is_polar": false, "nearest_neighbours_Å": {"Cd–Cl": 2.41, "Rb–Cl": 3.22, "K–Cl": 3.26}, "neighbours": {"Rb": "8 Cl (4 at 3.22, 2 at 3.28 and 2 at 3.37 Å) [RbCl₈ cube]", "K": "8 Cl (4 at 3.26, 2 at 3.34 and 2 at 3.37 Å) [distorted KCl₈ cube]", "Cd": "5 Cl at 2.41 to 2.80 Å", "Cl1": "1 Cd at 2.44 Å, 3 Rb (2 at 3.22 and 1 at 3.37 Å) and 1 K at 3.37 Å", "Cl2": "1 Cd at 2.41 Å, 2 K at 3.26 Å and 1 Rb at 3.28 Å", "Cl3": "3 Cd (1 at 2.55 and 2 at 2.80 Å) and 1 K at 3.34 Å"}, "shortest_distances_of_other_pairs_Å": {"Rb–Rb": 3.93, "Cd–Cd": 3.94}, "lowest_mixture_of_other_formulas": [{"formula": "KCdCl3", "space_group": "Pnma", "share_of_atoms": 0.5, "formation_energy_eV_per_atom": -1.818, "structure_is_from": "the Materials Project"}, {"formula": "RbCdCl3", "space_group": "Pnma", "share_of_atoms": 0.5, "formation_energy_eV_per_atom": -1.829, "structure_is_from": "the Materials Project"}], "energy_above_that_mixture_meV_per_atom": 92}, "structure": {"cell": {"a": 14.556, "b": 15.144, "c": 5.475}, "sites": [["Rb", "4c", 0, 0.0932, 0.25], ["K", "4c", 0, 0.7078, 0.25], ["Cd", "8g", 0.2161, 0.4065, 0.25], ["Cl", "8g", 0.1164, 0.9005, 0.25], ["Cl", "8g", 0.1207, 0.276, 0.25], ["Cl", "8g", 0.181, 0.5718, 0.25]], "relaxed_in": "r²SCAN+rVV10", "before_relaxation": {"source": "a calculated one from the Alexandria database", "space_group": "C2/c", "cell": {"a": 14.221, "b": 13.958, "c": 7.422, "beta": 98.51}, "sites": [["Rb", "4e", 0, 0.0975, 0.25], ["K", "4e", 0, 0.7042, 0.25], ["Cd", "8f", 0.2075, 0.4108, 0.2774], ["Cl", "8f", 0.1175, 0.0994, 0.667], ["Cl", "8f", 0.1254, 0.2724, 0.1259], ["Cl", "8f", 0.1493, 0.4409, 0.5857]]}}, "notes_on_the_results": {"notes": ["The crystal's relaxation moved far from the starting structure.", "The crystal's relaxation began in space group C2/c with 20 atoms in the primitive cell, and ended within 0.03 Å of the higher symmetry of space group Cmcm.", "Through its 5 Cl, Cd shares edges with 2 Cd, and corners with 2 Cd (Cd–Cl–Cd 155°). That count leaves out Rb and K.", "No moments survive from a start with parallel spins.", "The band gap is indirect, from the zone-boundary point k = (0, 1, 0) to Γ. The least direct gap lies at Γ. Here k is in the reciprocal axes of the conventional cell."], "on_the_method": {"known_error": "On compounds with a large volume per atom in our tests, it missed measured formation enthalpies by 0.06 eV per atom and volumes by 1.7% on average. Its competing phases and elements may have used any of our builds. Put on one zero, their energies agreed within 0.13 meV per atom in nine of ten, but about one magnetic run in fifty ended in another state."}}, "run_times": {"relaxation_and_ground_state": ["The learned potential PET-MAD, first guess at the structure, which DFT may not use (20 atoms): 9 s on 4 vCPUs (AMD EPYC).", "r²SCAN+rVV10 single point (20 atoms, 16 k-points, spin-polarised): 12 s on 16 vCPUs (Intel Xeon).", "r²SCAN+rVV10 relaxation, 3 runs (20 atoms): from 12 s (24 k-points, 5 steps) to 45 s (16 k-points, 14 steps) on 16 vCPUs (Intel Xeon), summing to 80 s.", "r²SCAN+rVV10 single point with band energies, 2 runs (20 atoms, 24 k-points): 17 s (bands at 21 k-points) and 33 s (bands at 60 k-points) on 16 vCPUs (Intel Xeon).", "Together these used 38 vCPU-minutes."]}}